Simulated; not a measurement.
{"formula": "Sn5Se4S", "space_group": "I4/mmm", "property": "optical response and colour of a metal", "method": {"name": "r²SCAN+rVV10", "program": "dft", "known_error": "In our tests on 21 metals, its reflectance near 633 nm missed the measured one by 4 percentage points in the median, but by 19 to 28 in copper, TiN and AuAl₂, and in an earlier test by 38 in VN."}, "notes": ["The spectrum is that of independent particles, without local fields or spin–orbit coupling. The free electrons' damping isn't calculated, but taken as 0.1 eV. The transitions between bands are smeared by 0.1 eV, and their lifetimes, which would smooth peaks and dips, are left out.", "A reflectance is a flat surface's at normal incidence, and the colour is that of its mirror reflection in daylight. They and ε are means over polarisations. The film is free-standing and has that mean ε, and the sunlight is AM1.5G. The sphere is far smaller than the wavelength, and a value for a range is a mean over photon energy.", "The remaining notes are on the crystal's structure and ground state.", "The ground state's two gaps alone don't show whether spin–orbit coupling has inverted the bands."], "caution": "Some of these results are doubtful; see the notes after them.", "structure": {"cell": {"a": 4.206, "c": 29.715}, "sites": [["Sn", "2a", 0, 0, 0], ["Sn", "4e", 0, 0, 0.2003], ["Sn", "4e", 0, 0, 0.4028], ["Se", "4e", 0, 0, 0.0994], ["Se", "4e", 0, 0, 0.3006], ["S", "2b", 0, 0, 0.5]], "relaxed_in": "r²SCAN+rVV10", "starting_structure": "a calculated one from the Alexandria database"}, "values": {"unscreened_plasma_energy_of_free_electrons_eV": null, "polarisation_of_plasmon_and_onset": "none, as they are those of the mean ε", "lowest_plasmon_eV": null, "interband_onset_eV": null, "reflectance_percent": {"450 nm": 68, "550 nm": 62, "633 nm": 60, "650 nm": 60}, "permittivity_at_633_nm": {"ε1": 16, "ε2": 39}, "interband_ε2": {"0.5 eV": 21, "0.75 eV": 18, "1 eV": 20, "1.25 eV": 24, "1.5 eV": 28, "2 eV": 39, "3 eV": 18, "5 eV": 4.5}, "colour_CIELAB": {"L*": 83, "a*": 0, "b*": -4, "C*": 4}, "sunlight_absorbed_by_an_opaque_piece_percent": 42, "daylight_through_a_10_nm_film_percent": 10, "width_of_hyperbolic_range_eV": 0.0, "absorption_of_a_small_sphere_in_water_um2_per_um3": {"400 to 700 nm": 8.5, "700 to 1350 nm": 2.2}, "mean_interband_ε2_from_800_to_2500_nm": 22}, "ground_state": {"method": "r²SCAN+rVV10", "program": "dft", "energy_above_hull_meV_per_atom": 58, "magnetic_order": "none"}, "notes_on_the_results": {"notes": ["In this method it is a semimetal, whose few free carriers depend on how the Fermi level is smeared. Their plasma energy comes out about 0.6 eV (0.6 across c and 0.5 along c), which is too rough to count as a value, and the plasmon gets none either.", "Up to 8 eV, the mean ε₂ of the transitions between bands has local peaks of 39 at 2.1 eV and 5.2 at 7.4 eV. It is already over 1 at 0.3 eV, the lowest energy that is looked at, so no onset is given.", "The absorption of a small sphere of it in water has no strong, clear peak between 0.5 and 5 eV, but rises to 107 μm² per μm³ by 5 eV. The sphere's plasmon needs ε₁ near −3.5 and a small ε₂.", "The remaining notes are on the crystal's structure and ground state.", "The ground state's bands, in r²SCAN+rVV10, touch or overlap only slightly, and that functional can close a real gap."]}, "run_times": {"this_property": ["r²SCAN+rVV10 single point with independent-particle optics (10 atoms, 144 k-points, 143 bands, k·p interpolation between the k-points): 1.7 min on 4 vCPUs (AMD EPYC)."]}}